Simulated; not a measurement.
{"formula": "BiMgPtO6", "space_group": "P4_2nm", "property": "orbital make-up of the electronic states", "method": {"name": "r²SCAN, with Löwdin's projections of the states", "program": "our DFT code", "known_error": "In our tests on 61 crystals, our DFT code and VASP agreed within 0.05 eV on a centre and 1 point on a share nine times in ten, but another choice of orbitals often changes a share by 10 to 60% of itself, and typically moves a centre by 0.1 eV, or by 0.3 for an early metal's d and 0.7 for a metal's p."}, "notes": ["Our DFT code projects the states on free atoms' orbitals, made orthogonal by Löwdin's method, and our own script averages over energy, so counts and shares are approximate.", "A shell's centre is the mean energy of the middle 80% of its filled states, over all its element's atoms, and its marks are the means around their 10% and 90% points. Its count includes its share of the bonds, so a formally empty shell has one too.", "What a shell has below the lowest energy that is counted, as in the 2s bands of N, O and F, is left out, so its count can be short.", "Energies are from the Fermi level, and states are counted down to −12 eV, or −17 for Bi 6s. A shell may have gaps between its marks, so its centre is a mean and needn't be a level. Weight in a distant band can pull a mark far out, and the centre too.", "Densities of states are of both spins, and are converged to about 5%, except beside narrow peaks and in dips. Those at the Fermi level are averaged over about 0.1 eV, so beside a steep edge they take in its tail.", "The rest of the states lies in shells that aren't named, such as most elements' outer s, or in no orbital, as between the atoms. Most metals' empty p shells aren't projected on, so their neighbours' counts and shares take in part of that weight.", "These states are calculated without spin–orbit coupling, which would split Bi 6p and Pt 5d.", "The remaining notes are on the crystal's structure and ground state.", "Without a U, r²SCAN can turn an insulating oxide or halide with moments into a metal.", "r²SCAN can give a metal moments that are too large, or that the real one lacks, and can choose the wrong order."], "structure": {"cell": {"a": 4.693, "c": 9.614}, "sites": [["Bi", "2a", 0, 0, 0], ["Mg", "2a", 0, 0, 0.3344], ["Pt", "2a", 0, 0, 0.6675], ["O", "4c", 0.1843, 0.1843, 0.5048], ["O", "4c", 0.1931, 0.1931, 0.8225], ["O", "4c", 0.2071, 0.2071, 0.1719]], "relaxed_in": "r²SCAN", "starting_structure": "a calculated one from the Alexandria database"}, "values": {"filled_shells": {"Bi 6s": {"electrons_per_atom": 1.1, "centre_eV": -9.5, "lower_mark_eV": -10.2, "upper_mark_eV": -4.4}, "Bi 6p": {"electrons_per_atom": 1.1, "centre_eV": -4.78, "lower_mark_eV": -7.0, "upper_mark_eV": -2.0}, "Pt 5d": {"electrons_per_atom": 7.3, "centre_eV": -4.66, "lower_mark_eV": -6.9, "upper_mark_eV": -0.7}, "O 2p": {"electrons_per_atom": 5.0, "centre_eV": -3.13, "lower_mark_eV": -6.5, "upper_mark_eV": -1.0}}, "states_at_the_fermi_level_per_eV_per_atom": 0.2, "mean_states_per_eV_per_atom_in_ranges_from_the_fermi_level": {"−1.5 to 0 eV": 0.57, "−0.3 to 0 eV": 0.28, "0 to 0.3 eV": 0.33, "0 to 1.5 eV": 0.1}, "shares_at_the_fermi_level_percent": {"O 2p": 63, "Pt 5d": 34, "Bi 6p": 1, "the rest": 2}, "states_at_the_fermi_level_per_eV_per_atom_of_its_element": {"Bi 6s": 0.003, "Bi 6p": 0.019, "Pt 5d": 0.59, "O 2p": 0.18}}, "ground_state": {"method": "r²SCAN", "program": "our DFT code", "energy_above_hull_meV_per_atom": 77, "magnetic_order": "antiferromagnetic"}, "notes_on_the_results": {"notes": ["Within 1.5 eV of the Fermi level the density of states, per eV and atom and averaged over about 0.1 eV, is highest (1.24) at −1.45 eV. It stays above half of that from −2.78 to −1.07 eV, which reaches beyond those 1.5 eV. Within 1.5 eV of the Fermi level it is lowest (0.005) at +0.55 eV."]}, "run_times": {"this_property": ["Our DFT code, r²SCAN single point with density of states (36 atoms, 6×6×6 k-mesh, 11×11×11 k-mesh for the density of states, spin-polarised): 3.1 min on 16 vCPUs (AMD EPYC)."]}}